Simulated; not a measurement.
{"formula": "RhTe2", "space_group": "C2/m", "property": "orbital make-up of the electronic states", "method": {"name": "r²SCAN, with Löwdin's projections of the states", "program": "our DFT code", "known_error": "In our tests on 61 crystals, our DFT code and VASP agreed within 0.05 eV on a centre and 1 point on a share nine times in ten, but another choice of orbitals often changes a share by 10 to 60% of itself, and typically moves a centre by 0.1 eV, or by 0.3 for an early metal's d and 0.7 for a metal's p."}, "notes": ["Our DFT code projects the states on free atoms' orbitals, made orthogonal by Löwdin's method, and our own script averages over energy, so counts and shares are approximate.", "A shell's centre is the mean energy of the middle 80% of its filled states, over all its element's atoms, and its marks are the means around their 10% and 90% points. Its count includes its share of the bonds, so a formally empty shell has one too.", "Energies are from the Fermi level, and states are counted down to −12 eV, or −17 for Te 5s and Te 5p. A shell may have gaps between its marks, so its centre is a mean and needn't be a level. Weight in a distant band can pull a mark far out, and the centre too.", "Densities of states are of both spins, and are converged to about 5%, except beside narrow peaks and in dips. Those at the Fermi level are averaged over about 0.1 eV, so beside a steep edge they take in its tail.", "The rest of the states lies in shells that aren't named, such as most elements' outer s, or in no orbital, as between the atoms. Most metals' empty p shells aren't projected on, so their neighbours' counts and shares take in part of that weight.", "These states are calculated without spin–orbit coupling, which would split Te 5p."], "structure": {"cell": {"a": 20.063, "b": 4.018, "c": 5.383, "beta": 90.09}, "sites": [["Rh", "2a", 0, 0, 0], ["Rh", "4i", 0.341, 0, 0.5095], ["Te", "4i", 0.1207, 0, 0.208], ["Te", "4i", 0.2178, 0, 0.7374], ["Te", "4i", 0.4561, 0, 0.2828]], "relaxed_in": "r²SCAN", "starting_structure": "a calculated one from the Alexandria database"}, "values": {"filled_shells": {"Rh 4d": {"electrons_per_atom": 8.3, "centre_eV": -3.08, "lower_mark_eV": -5.2, "upper_mark_eV": -1.5}, "Te 5s": {"electrons_per_atom": 1.8, "centre_eV": -12.01, "lower_mark_eV": -13.4, "upper_mark_eV": -7.8}, "Te 5p": {"electrons_per_atom": 4.0, "centre_eV": -3.83, "lower_mark_eV": -6.1, "upper_mark_eV": -1.1}}, "states_at_the_fermi_level_per_eV_per_atom": 0.2, "mean_states_per_eV_per_atom_in_ranges_from_the_fermi_level": {"−1.5 to 0 eV": 0.44, "−0.3 to 0 eV": 0.17, "0 to 0.3 eV": 0.36, "0 to 1.5 eV": 0.56}, "shares_at_the_fermi_level_percent": {"Te 5p": 47, "Rh 4d": 42, "Te 5s": 9, "the rest": 3}, "states_at_the_fermi_level_per_eV_per_atom_of_its_element": {"Rh 4d": 0.26, "Te 5s": 0.026, "Te 5p": 0.14}}, "ground_state": {"method": "r²SCAN", "program": "our DFT code", "energy_above_hull_meV_per_atom": 0, "magnetic_order": "none"}, "notes_on_the_results": {"notes": ["Within 1.5 eV of the Fermi level the density of states, per eV and atom and averaged over about 0.1 eV, is highest (0.76) at +1.00 eV. Within 1.5 eV of the Fermi level it is lowest (0.16) at −0.15 eV."]}, "run_times": {"this_property": ["Our DFT code, r²SCAN single point with density of states (9 atoms, 567 k-points, 3,468-point k-mesh for the density of states): 87 s on 16 vCPUs (AMD EPYC)."]}}